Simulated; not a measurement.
{"property": "hyperfine couplings of a paramagnetic defect, as ESR and ENDOR would see them", "host": "α-Al₂O₃", "formula": "Al2O3", "defect": "C on a site of Al next to Zn on a site of Al", "symbol": "C_Al–Zn_Al", "charge": 1, "spin_S": "1/2", "method": "Every coupling is calculated by DFT, and not measured, in the plane-wave PAW program VASP 6.6.1 (a patched build), with the tensors as in Szász, Hornos, Marsman and Gali (Phys. Rev. B 88, 075202). Each is under its method's name: the screened hybrid HSE06; DD-PBE0, an unscreened hybrid with a share of 1/ε∞ = 0.322 of exact exchange (with ε∞ from r²SCAN in our DFT code); the meta-GGA r²SCAN; or the GGA PBEsol. With less exact exchange a trapped carrier tends to spread further. The cell has 190 sites, on r²SCAN's lattice from our DFT code, with the Γ point alone, a cutoff of 400 eV and the PAW files Al_GW, C, O and Zn_GW. The starting structure and the spin came from an earlier search over sites, shapes and spins, in r²SCAN and HSE06 in our DFT code. HSE06 relaxed it at that spin, aiming at forces under 0.05 eV/Å. Each method was then made self-consistent at that one structure and spin, from HSE06's orbitals. The contact term includes VASP's perturbative term for the core's polarisation at C and O, which VASP finds with a GGA's potential in every method. It leaves out the frozen core's polarisation at Al and Zn. The calculation is scalar-relativistic, with no spin–orbit coupling, and so has no g shift and no orbital term. It has no vibrations either. Nuclear spins, moments and abundances are from EasySpin's table, after Stone (IAEA INDC(NDS)-0658 and 0650). For Zn the quadrupole moment is from Stone's later table (INDC(NDS)-0833).", "lab_check": "For nuclei other than transition-metal guests' own, the method passed its check against 73 measured couplings of 45 centres: HSE06's median error in a coupling's size was 7%, with 65 within 30%. DD-PBE0's was 7%, r²SCAN's 10% and PBEsol's 19%. HSE06's median error in 16 measured quadrupole couplings' sizes was 8%, and 58 of 71 centres had the point group of their source's model. Signs weren't checked, and many of the measured values were read from abstracts or from others' tables. Another 8 measured centres have no finished calculation.", "known_error": "In tests in HSE06 on a few centres, the largest coupling of the atom with the most spin changed by up to 7% in a cell twice as large (5 centres, in SiC, AlN, Si₃N₄ and HfO₂), by up to 3% with a higher cutoff and finer grids (9 centres), and by under 1% when relaxed further (10). In the first two of those tests, weaker couplings changed by up to 11% and 6%. All of those were at the Γ point. For five more centres in smaller cells of InGaZnO₄, In₂O₃ and ZnO, three of them at a mean-value point, the higher cutoff and finer grids changed none by over 4%. In narrower gaps the spin reaches further, and the errors are larger: for Se⁺ in Si, in PBEsol, 512 sites on a mesh changed the nearest Si's coupling by about 20%, and a weaker one by over a factor of two. Each PAW file was tested on a few small radicals or free ions, against all-electron X2C in PySCF in the same functional, with the coupling's operator by our own code. Each isotope below has VASP's error in a for the worst test with s-like spin, and for the worst with pure p or d spin, whose a comes from polarisation alone, where there was such a test. Those errors are percentages of the all-electron HSE06 value, and a positive one lies on the side away from zero. With p or d spin, much of r²SCAN's and PBEsol's difference from HSE06 in a is this error in the core's treatment, so b and the atoms' spins compare the functionals more fairly. The field gradients weren't tested in that way. Quadrupole couplings of B, Zn, Ga, Ge and In may be somewhat off. Searching 61 defects again, with three times the random moves, found a lower state at 7 of their 183 stable charges (4%).", "definitions": "Couplings are for H = S·A·I, with the state's whole spin S, and include the sign of the isotope's magnetic moment. The isotropic part a is the contact term. The axial part b is half of the dipolar principal value of largest size, so an axial tensor has a + 2b along its axis and a − b across it. At g = 2, 28.0 MHz splits a line by 1 mT. Vzz is the electric field gradient's principal value of largest size, and η is |Vxx − Vyy|/|Vzz|. In the methods other than HSE06, b and Vzz are from the principal values whose axes lie nearest to HSE06's. An atom's spin is the net spin, in electrons, of all the space that is nearer to it than to any other atom, so a vacancy's is shared among its neighbours. The parts by angular momentum are those within its PAW sphere, which misses much of a diffuse orbital and can take in some of a neighbour's. Places are in Å from the defect's middle. They and the axes are in the Cartesian frame of the primitive cell below. A small v is a vacancy.", "notes": ["The quadrupole coupling of Al may be somewhat too small, through its PAW file."], "structure_in_HSE06": {"in_words": "One C lies 0.88 Å from a 6-fold site of Al, with 3 O at 1.28 to 1.30 Å. One Zn lies on a 6-fold site of Al, with 6 O at 1.93 to 2.39 Å. Those two atoms are 3.17 Å apart.", "atoms_as_element_x_y_z_spin": ["C -0.01 -1.39 0.75 0.00", "Zn 0.01 1.39 -0.75 0.02", "O -0.65 -0.29 0.81 0.00", "O -0.65 -2.52 0.77 0.00", "O 1.29 -1.38 0.73 0.01", "O -1.78 1.46 -1.46 0.01", "O 1.02 2.87 -1.48 0.01", "O 0.82 -0.13 -1.64 0.79", "O -0.77 2.59 0.81 0.01", "O 1.48 1.38 0.80 0.00"]}, "spin_on_all_atoms_by_element": {"HSE06": {"Al": -0.01, "C": 0.0, "O": 1.0, "Zn": 0.02}, "DD-PBE0": {"Al": -0.01, "C": 0.0, "O": 1.0, "Zn": 0.01}, "r²SCAN": {"Al": -0.01, "C": 0.0, "O": 0.97, "Zn": 0.04}, "PBEsol": {"Al": 0.0, "C": 0.0, "O": 0.94, "Zn": 0.06}}, "isotopes": {"⁶⁷Zn": {"I": "5/2", "γ/2π_MHz/T": 2.669, "Q_barn": 0.122, "natural_abundance_percent": 4.1, "tests_on_radicals": {"with s-like spin": {"all_electron_a_in_HSE06_MHz": 577, "VASP's_error_percent": {"HSE06": -2, "r²SCAN": -1, "PBEsol": 0}}, "VASP's_error_in_b_in_HSE06_percent": 3}}, "¹³C": {"I": "1/2", "γ/2π_MHz/T": 10.708, "natural_abundance_percent": 1.07, "tests_on_radicals": {"with s-like spin": {"all_electron_a_in_HSE06_MHz": 288, "VASP's_error_percent": {"HSE06": 1, "r²SCAN": 9, "PBEsol": 5}}, "with pure p spin": {"all_electron_a_in_HSE06_MHz": 83.2, "VASP's_error_percent": {"HSE06": 5, "r²SCAN": 40, "PBEsol": 19}}, "VASP's_error_in_b_in_HSE06_percent": 3}}, "¹⁷O": {"I": "5/2", "γ/2π_MHz/T": -5.774, "Q_barn": -0.0256, "natural_abundance_percent": 0.038, "tests_on_radicals": {"with s-like spin": {"all_electron_a_in_HSE06_MHz": -275, "VASP's_error_percent": {"HSE06": 3, "r²SCAN": 15, "PBEsol": 6}}, "with pure p spin": {"all_electron_a_in_HSE06_MHz": -58.8, "VASP's_error_percent": {"HSE06": 5, "r²SCAN": 69, "PBEsol": 19}}, "VASP's_error_in_b_in_HSE06_percent": 2}}, "²⁷Al": {"I": "5/2", "γ/2π_MHz/T": 11.103, "Q_barn": 0.1466, "natural_abundance_percent": 100.0, "tests_on_radicals": {"with s-like spin": {"all_electron_a_in_HSE06_MHz": 640, "VASP's_error_percent": {"HSE06": -1, "r²SCAN": -5, "PBEsol": 0}}, "with pure p spin": {"all_electron_a_in_HSE06_MHz": -118, "VASP's_error_percent": {"HSE06": 4, "r²SCAN": 11, "PBEsol": -4}}, "VASP's_error_in_b_in_HSE06_percent": 0}}}, "about_the_shells": "No symmetry was imposed on the runs. The approximate point group has those of the crystal's operations that keep the nearby atoms within 0.07 Å (0.2 Å in a flexible network, if its bonds match), and the main spins and their couplings within 15%, in HSE06 or on a mesh if one was run. Spins and tensors are averaged over it, since the supercell and its k-point often have less symmetry than the defect. Where they split like nuclei by more than that, the group found is too low. A shell is the nuclei of one element that lie about as far from the defect's middle and whose principal values match within about 5% of the largest, by symmetry or by chance. Its values are their mean, and its place, neighbours and axis are those of one of them. Only the defect's own atoms, those with the most spin and the most strongly coupled are given, and none that lies nearly as close to the defect's image in the next cell. The values are for one frozen structure, whose spin can be gathered on fewer atoms than ESR finds. A real centre that hops or tunnels between like distortions shows their average, and one on another of the host's sites may differ.", "approximate_point_group": "C1", "shells": [{"nucleus": "⁶⁷Zn", "count": 1, "role": "the defect's own", "place_Å": "0.01 1.39 -0.75", "from_the_nearest_atom_with_the_most_spin_Å": 1.94, "neighbours": "5 O at 1.93 to 2.14 Å", "spin_on_each_atom": {"HSE06": 0.017, "DD-PBE0": 0.012, "r²SCAN": 0.042, "PBEsol": 0.059}, "spin_in_its_sphere_in_HSE06": {"s": -0.004, "p": -0.004, "d": 0.024}, "isotropic_a_MHz": {"HSE06": -17.9, "DD-PBE0": -16.9, "r²SCAN": -23.9, "PBEsol": -19.9}, "axial_b_MHz": {"HSE06": 3.12, "DD-PBE0": 2.51, "r²SCAN": 6.13, "PBEsol": 7.69}, "principal_values_in_HSE06_MHz": [-22.3, -19.8, -11.7], "axis_of_b_in_HSE06": "-0.32 0.48 0.82", "quadrupole_coupling_eQVzz/h_MHz": {"HSE06": 15.3, "DD-PBE0": 15.1, "r²SCAN": 16.2, "PBEsol": 16.3}, "η_in_HSE06": 0.85}, {"nucleus": "¹³C", "count": 1, "role": "the defect's own", "place_Å": "-0.01 -1.39 0.75", "from_the_nearest_atom_with_the_most_spin_Å": 2.83, "neighbours": "3 O at 1.28 to 1.30 Å", "spin_on_each_atom": {"HSE06": 0.0, "DD-PBE0": 0.0, "r²SCAN": 0.0, "PBEsol": 0.0}, "isotropic_a_MHz": {"HSE06": -0.1, "DD-PBE0": -0.11, "r²SCAN": -0.13, "PBEsol": -0.17}, "core's_part_of_a_in_HSE06_MHz": 0.01, "axial_b_MHz": {"HSE06": 0.79, "DD-PBE0": 0.83, "r²SCAN": 0.65, "PBEsol": 0.52}, "principal_values_in_HSE06_MHz": [1.48, -0.94, -0.83], "axis_of_b_in_HSE06": "-0.35 -0.42 0.84"}, {"nucleus": "¹⁷O", "count": 1, "role": "the one with the most spin in HSE06", "place_Å": "0.82 -0.13 -1.64", "neighbours": "2 Al at 1.83 to 1.91 Å and 1 Zn at 1.94 Å", "spin_on_each_atom": {"HSE06": 0.794, "DD-PBE0": 0.836, "r²SCAN": 0.676, "PBEsol": 0.546}, "spin_in_its_sphere_in_HSE06": {"s": 0.012, "p": 0.65}, "isotropic_a_MHz": {"HSE06": -51.4, "DD-PBE0": -58.1, "r²SCAN": -87.6, "PBEsol": -24.2}, "core's_part_of_a_in_HSE06_MHz": 103, "axial_b_MHz": {"HSE06": -123, "DD-PBE0": -128, "r²SCAN": -106, "PBEsol": -84.2}, "principal_values_in_HSE06_MHz": [-297, 71.9, 71.0], "axis_of_b_in_HSE06": "0.17 -0.68 0.71", "quadrupole_coupling_eQVzz/h_MHz": {"HSE06": -13.4, "DD-PBE0": -14.2, "r²SCAN": -11.2, "PBEsol": -8.54}, "η_in_HSE06": 0.08}, {"nucleus": "¹⁷O", "count": 1, "place_Å": "1.65 1.25 -3.59", "from_the_nearest_atom_with_the_most_spin_Å": 2.53, "neighbours": "4 Al at 1.87 to 2.02 Å", "spin_on_each_atom": {"HSE06": 0.084, "DD-PBE0": 0.072, "r²SCAN": 0.091, "PBEsol": 0.097}, "spin_in_its_sphere_in_HSE06": {"s": 0.002, "p": 0.075}, "isotropic_a_MHz": {"HSE06": -13.6, "DD-PBE0": -14.5, "r²SCAN": -15.8, "PBEsol": -7.98}, "core's_part_of_a_in_HSE06_MHz": 12.4, "axial_b_MHz": {"HSE06": -15.1, "DD-PBE0": -13.3, "r²SCAN": -15.9, "PBEsol": -15.9}, "principal_values_in_HSE06_MHz": [-43.7, 1.5, 1.42], "axis_of_b_in_HSE06": "-0.41 -0.46 0.78", "quadrupole_coupling_eQVzz/h_MHz": {"HSE06": 1.13, "DD-PBE0": 1.28, "r²SCAN": 1.0, "PBEsol": 0.99}, "η_in_HSE06": 0.76}, {"nucleus": "²⁷Al", "count": 1, "place_Å": "2.49 -0.01 -2.37", "from_the_nearest_atom_with_the_most_spin_Å": 1.83, "neighbours": "6 O at 1.83 to 1.99 Å", "spin_on_each_atom": {"HSE06": -0.007, "DD-PBE0": -0.007, "r²SCAN": -0.006, "PBEsol": -0.004}, "spin_in_its_sphere_in_HSE06": {"s": -0.003, "p": -0.005, "d": -0.001}, "isotropic_a_MHz": {"HSE06": -25.8, "DD-PBE0": -26.4, "r²SCAN": -22.9, "PBEsol": -18.7}, "axial_b_MHz": {"HSE06": 1.33, "DD-PBE0": 1.4, "r²SCAN": 0.94, "PBEsol": 0.79}, "principal_values_in_HSE06_MHz": [-27.5, -26.7, -23.1], "axis_of_b_in_HSE06": "0.90 0.13 -0.41", "quadrupole_coupling_eQVzz/h_MHz": {"HSE06": -3.0, "DD-PBE0": -2.74, "r²SCAN": -3.61, "PBEsol": -4.34}, "η_in_HSE06": 0.88}, {"nucleus": "¹⁷O", "count": 1, "place_Å": "0.79 -2.70 -1.59", "from_the_nearest_atom_with_the_most_spin_Å": 2.58, "neighbours": "3 Al at 1.77 to 1.87 Å", "spin_on_each_atom": {"HSE06": 0.038, "DD-PBE0": 0.031, "r²SCAN": 0.054, "PBEsol": 0.069}, "spin_in_its_sphere_in_HSE06": {"s": 0.002, "p": 0.035}, "isotropic_a_MHz": {"HSE06": -9.89, "DD-PBE0": -9.76, "r²SCAN": -13.4, "PBEsol": -9.16}, "core's_part_of_a_in_HSE06_MHz": 5.46, "axial_b_MHz": {"HSE06": -7.04, "DD-PBE0": -5.93, "r²SCAN": -9.52, "PBEsol": -11.1}, "principal_values_in_HSE06_MHz": [-24.0, -2.88, -2.82], "axis_of_b_in_HSE06": "-0.08 0.99 0.13", "quadrupole_coupling_eQVzz/h_MHz": {"HSE06": 3.92, "DD-PBE0": 3.87, "r²SCAN": 3.82, "PBEsol": 3.71}, "η_in_HSE06": 0.24}, {"nucleus": "²⁷Al", "count": 1, "place_Å": "-0.03 -1.46 -2.72", "from_the_nearest_atom_with_the_most_spin_Å": 1.91, "neighbours": "6 O at 1.86 to 1.96 Å", "spin_on_each_atom": {"HSE06": -0.006, "DD-PBE0": -0.006, "r²SCAN": -0.006, "PBEsol": -0.004}, "spin_in_its_sphere_in_HSE06": {"s": -0.002, "p": -0.004, "d": -0.002}, "isotropic_a_MHz": {"HSE06": -16.1, "DD-PBE0": -16.3, "r²SCAN": -15.4, "PBEsol": -13.7}, "axial_b_MHz": {"HSE06": 1.07, "DD-PBE0": 1.15, "r²SCAN": 0.8, "PBEsol": 0.67}, "principal_values_in_HSE06_MHz": [-17.2, -17.0, -13.9], "axis_of_b_in_HSE06": "0.47 0.68 0.56", "quadrupole_coupling_eQVzz/h_MHz": {"HSE06": 1.86, "DD-PBE0": 1.85, "r²SCAN": 1.87, "PBEsol": 2.14}, "η_in_HSE06": 0.72}, {"nucleus": "¹⁷O", "count": 1, "place_Å": "-0.91 -0.01 -3.62", "from_the_nearest_atom_with_the_most_spin_Å": 2.63, "neighbours": "4 Al at 1.84 to 1.98 Å", "spin_on_each_atom": {"HSE06": 0.019, "DD-PBE0": 0.017, "r²SCAN": 0.018, "PBEsol": 0.015}, "spin_in_its_sphere_in_HSE06": {"p": 0.017}, "isotropic_a_MHz": {"HSE06": -1.86, "DD-PBE0": -2.53, "r²SCAN": -1.6, "PBEsol": 0.4}, "core's_part_of_a_in_HSE06_MHz": 2.84, "axial_b_MHz": {"HSE06": -3.84, "DD-PBE0": -3.67, "r²SCAN": -3.63, "PBEsol": -2.86}, "principal_values_in_HSE06_MHz": [-9.54, 2.0, 1.96], "axis_of_b_in_HSE06": "0.61 0.08 0.79", "quadrupole_coupling_eQVzz/h_MHz": {"HSE06": 2.25, "DD-PBE0": 2.27, "r²SCAN": 2.08, "PBEsol": 2.01}, "η_in_HSE06": 0.4}], "agreement_between_methods": {"about": "Each is against HSE06. The overlap is 1 − Σ|s − s′|/Σ(|s| + |s′|) over all atoms, and is 1 where their spins are the same. The counts and the mean are over the shells above that have a principal value of 5 MHz or more in HSE06, and the mean is of the changes' sizes, in the principal value whose axis lies nearest to that of HSE06's largest.", "DD-PBE0": {"overlap_of_the_atoms'_spins": 0.96, "shells_with_the_same_sign_of_a": "7 of 7", "same_strongest_shell": true, "mean_change_in_the_largest_principal_value_percent": 5}, "r²SCAN": {"overlap_of_the_atoms'_spins": 0.88, "shells_with_the_same_sign_of_a": "7 of 7", "same_strongest_shell": true, "mean_change_in_the_largest_principal_value_percent": 15}, "PBEsol": {"overlap_of_the_atoms'_spins": 0.75, "shells_with_the_same_sign_of_a": "6 of 7", "same_strongest_shell": true, "mean_change_in_the_largest_principal_value_percent": 27}}, "host_crystal": {"space_group": "R-3c", "primitive_cell_Å": ["-4.7596 0.0000 0.0000", "2.3798 -4.1219 0.0000", "-2.3798 1.3740 4.3321"], "supercell_matrix": [[-2, -3, -1], [0, 2, -1], [3, 0, -1]], "nearest_image_Å": 12.7}, "run_times": ["a rough start in PBEsol or PBEsol+U, an HSE06 relaxation, and the couplings in HSE06 and then in the three other methods, in VASP (190 atoms): 7,834 s on 16 vCPUs (AMD EPYC)."]}